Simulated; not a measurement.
{"formula": "Sc5Mg4Cu", "space_group": "P4/mmm", "property": "a calculation that gave no result", "of": {"calculation": "magnetocrystalline anisotropy", "settings": {"functional": "r2SCAN", "self-consistent": false}}, "method": {"name": "magnetocrystalline anisotropy, for the crystal as relaxed in r²SCAN", "program": "dft"}, "caution": "The crystal's structure or ground state is in some doubt; see the notes after the results.", "structure": {"cell": {"a": 3.406, "c": 18.941}, "sites": [["Sc", "1a", 0, 0, 0], ["Sc", "2g", 0, 0, 0.2084], ["Sc", "2g", 0, 0, 0.4201], ["Mg", "2h", 0.5, 0.5, 0.1041], ["Mg", "2h", 0.5, 0.5, 0.3122], ["Cu", "1d", 0.5, 0.5, 0.5]], "relaxed_in": "r²SCAN", "starting_structure": "a calculated one from the Alexandria database"}, "ground_state": {"method": "r²SCAN", "program": "dft", "energy_above_hull_meV_per_atom": 17, "magnetic_order": "ferromagnetic", "kind_of_order_is_decided_in_this_method": false}, "notes_on_the_results": {"notes": ["The anisotropy is not settled, since the spins' response to spin–orbit coupling could not be solved.", "The remaining notes are on the crystal's structure and ground state.", "The magnetic order is undecided, since the lowest states are too close to rank with confidence. DFT often gives a metal weak moments that the real one lacks, so this one's may not be real."]}, "run_times": {"this_calculation": ["r²SCAN single point with force-theorem magnetic anisotropy, stopped by an error (10 atoms, 162 k-points, spin-polarised): 27 s on 16 vCPUs (AMD EPYC)."]}}